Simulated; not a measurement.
{"material": "amorphous Y₀.₆P₀.₄O₁.₉ on GaN", "family": "amorphous insulators on GaN and silicon carbide", "design": {"channel": "GaN", "host": "Y", "guest": "P", "share": 0.4, "nitrogen": 0}, "what": "one periodic stack of amorphous Y₀.₆P₀.₄O₁.₉ and GaN(0001), with two interfaces", "formula": "Ga120Y23H18N120O81P15", "method": "Quenched from the melt with the learned potential PET-MAD, and partly relaxed in r²SCAN with the channel's inner planes held. The barriers use this stack's line-up, HSE06 edges for the channel, and dielectric-dependent PBE0 edges for the vibrating glass. The channel is two mirrored halves, whose backs are capped with hydrogen and face each other across a gap.", "check_against_measurements": {"summary": "Barriers for holes were compared with 18 photoemission values from three groups, mostly of simple oxides on GaN. A change of insulator within one group's values was 0.63 eV off, against 1.03 eV for predicting no change, but among the metal oxides alone it was hardly better than predicting no change. Barriers for electrons failed the same check (1.6 eV off, no better than no change), and oxynitrides, the interface's own dipole and the other properties are unchecked.", "properties": {"barrier for holes": {"bar": "missed, with an error in a change of 0.63 eV, where 0.5 was allowed and predicting no change gives 1.03", "least_change_taken_as_resolved": "0.65 eV"}}, "failed": {"barrier for electrons": "an error in a change of 1.63 eV, against a bar of 0.50 and 1.60 for predicting no change"}}, "known_limit": "Against 12 measured cases on GaN and SiC, ten of this method's conduction edges were within about 0.8 eV, as often high as low. MgO's was about 3 eV too low, and that of an oxide of Al and Ti 1.5 eV too high. So a change in the barrier for electrons between insulators was no better than predicting none.", "caveats": ["By our own rule, a cell is partly crystallised if its cations' strongest Bragg peak is over half a perfect crystal's. Glassy ones have 0.15 to 0.4 of it, and some lie between.", "The hybrid's gaps of these glasses can miss those of real films by about 2 eV either way. Silica's is 9.9 eV against a measured 8.9 (Afanas'ev and Stesmans, 2000), and MgO's barriers on GaN are 2.3 eV for holes and 0.1 for electrons, against a measured 1.2 and 2.8 (Supardan and colleagues, 2019)."], "quench_ps": 13.8, "partly_crystallised": false, "strongest_bragg_peak_of_the_cations": 0.202, "barriers_ev": {"electrons": 3.032, "holes": 1.271}, "r2scan_gap_at_one_k_point_ev": 1.937, "largest_force_left_ev_angstrom": 0.113, "structure_from_learned_potential": {"lattice_angstrom": [[9.567, 5.524, 0.0], [-9.567, 5.524, 0.0], [0.0, 0.0, 47.186]], "sites_fractional": [["Ga", 0.9974, 0.5007, 0.5954], ["Ga", 0.1771, 0.8359, 0.5946], ["Ga", 0.0041, 0.0066, 0.594], ["Ga", 0.1794, 0.3623, 0.5955], ["Ga", 0.3238, 0.6501, 0.5938], ["Ga", 0.3401, 0.1753, 0.5967], ["Ga", 0.5063, 0.4994, 0.5944], ["Ga", 0.6669, 0.8318, 0.5964], ["Ga", 0.5002, 0.9991, 0.5858], ["Ga", 0.6651, 0.3316, 0.5969], ["Ga", 0.8392, 0.6705, 0.5959], ["Ga", 0.838, 0.1673, 0.5968], ["N", 0.1656, 0.6661, 0.5803], ["N", 0.3362, 0.0061, 0.5797], ["N", 0.173, 0.1809, 0.5832], ["N", 0.3479, 0.5035, 0.5778], ["N", 0.4956, 0.8266, 0.5829], ["N", 0.5042, 0.332, 0.5804], ["N", 0.6731, 0.6716, 0.582], ["N", 0.8309, 0.9984, 0.5817], ["N", 0.6711, 0.1664, 0.5812], ["N", 0.8294, 0.4998, 0.5817], ["N", 0.0078, 0.8375, 0.5819], ["N", 0.0008, 0.335, 0.5817], ["Ga", 0.1658, 0.6663, 0.5395], ["Ga", 0.3312, 0.0011, 0.5385], ["Ga", 0.1686, 0.1699, 0.5409], ["Ga", 0.3347, 0.4992, 0.5382], ["Ga", 0.4995, 0.8295, 0.5392], ["Ga", 0.5005, 0.3328, 0.5399], ["Ga", 0.6675, 0.6668, 0.5403], ["Ga", 0.8328, 0.9999, 0.5402], ["Ga", 0.6702, 0.17, 0.5392], ["Ga", 0.8325, 0.5002, 0.5404], ["Ga", 0.0005, 0.8332, 0.5402], ["Ga", 0.0006, 0.3337, 0.5402], ["N", 0.0, 0.5, 0.526], ["N", 0.1667, 0.8333, 0.526], ["N", 0.0, 0.0, 0.526], ["N", 0.1667, 0.3333, 0.526], ["N", 0.3333, 0.6667, 0.526], ["N", 0.3333, 0.1667, 0.526], ["N", 0.5, 0.5, 0.526], ["N", 0.6667, 0.8333, 0.526], ["N", 0.5, 0.0, 0.526], ["N", 0.6667, 0.3333, 0.526], ["N", 0.8333, 0.6667, 0.526], ["N", 0.8333, 0.1667, 0.526], ["Ga", 0.0, 0.5, 0.4845], ["Ga", 0.1667, 0.8333, 0.4845], ["Ga", 0.0, 0.0, 0.4845], ["Ga", 0.1667, 0.3333, 0.4845], ["Ga", 0.3333, 0.6667, 0.4845], ["Ga", 0.3333, 0.1667, 0.4845], ["Ga", 0.5, 0.5, 0.4845], ["Ga", 0.6667, 0.8333, 0.4845], ["Ga", 0.5, 0.0, 0.4845], ["Ga", 0.6667, 0.3333, 0.4845], ["Ga", 0.8333, 0.6667, 0.4845], ["Ga", 0.8333, 0.1667, 0.4845], ["N", 0.1667, 0.6667, 0.471], ["N", 0.3333, 1.0, 0.471], ["N", 0.1667, 0.1667, 0.471], ["N", 0.3333, 0.5, 0.471], ["N", 0.5, 0.8333, 0.471], ["N", 0.5, 0.3333, 0.471], ["N", 0.6667, 0.6667, 0.471], ["N", 0.8333, 1.0, 0.471], ["N", 0.6667, 0.1667, 0.471], ["N", 0.8333, 0.5, 0.471], ["N", 0.0, 0.8333, 0.471], ["N", 1.0, 0.3333, 0.471], ["Ga", 0.1667, 0.6667, 0.4295], ["Ga", 0.3333, 1.0, 0.4295], ["Ga", 0.1667, 0.1667, 0.4295], ["Ga", 0.3333, 0.5, 0.4295], ["Ga", 0.5, 0.8333, 0.4295], ["Ga", 0.5, 0.3333, 0.4295], ["Ga", 0.6667, 0.6667, 0.4295], ["Ga", 0.8333, 1.0, 0.4295], ["Ga", 0.6667, 0.1667, 0.4295], ["Ga", 0.8333, 0.5, 0.4295], ["Ga", 0.0, 0.8333, 0.4295], ["Ga", 1.0, 0.3333, 0.4295], ["N", 0.0, 0.5, 0.4159], ["N", 0.1667, 0.8333, 0.4159], ["N", 0.0, 0.0, 0.4159], ["N", 0.1667, 0.3333, 0.4159], ["N", 0.3333, 0.6667, 0.4159], ["N", 0.3333, 0.1667, 0.4159], ["N", 0.5, 0.5, 0.4159], ["N", 0.6667, 0.8333, 0.4159], ["N", 0.5, 0.0, 0.4159], ["N", 0.6667, 0.3333, 0.4159], ["N", 0.8333, 0.6667, 0.4159], ["N", 0.8333, 0.1667, 0.4159], ["Ga", 0.0, 0.5, 0.3745], ["Ga", 0.1667, 0.8333, 0.3745], ["Ga", 0.0, 0.0, 0.3745], ["Ga", 0.1667, 0.3333, 0.3745], ["Ga", 0.3333, 0.6667, 0.3745], ["Ga", 0.3333, 0.1667, 0.3745], ["Ga", 0.5, 0.5, 0.3745], ["Ga", 0.6667, 0.8333, 0.3745], ["Ga", 0.5, 0.0, 0.3745], ["Ga", 0.6667, 0.3333, 0.3745], ["Ga", 0.8333, 0.6667, 0.3745], ["Ga", 0.8333, 0.1667, 0.3745], ["N", 0.1667, 0.6667, 0.3609], ["N", 0.3333, 1.0, 0.3609], ["N", 0.1667, 0.1667, 0.3609], ["N", 0.3333, 0.5, 0.3609], ["N", 0.5, 0.8333, 0.3609], ["N", 0.5, 0.3333, 0.3609], ["N", 0.6667, 0.6667, 0.3609], ["N", 0.8333, 1.0, 0.3609], ["N", 0.6667, 0.1667, 0.3609], ["N", 0.8333, 0.5, 0.3609], ["N", 0.0, 0.8333, 0.3609], ["N", 1.0, 0.3333, 0.3609], ["H", 0.3333, 1.0, 0.3393], ["H", 0.1667, 0.1667, 0.3393], ["H", 0.3333, 0.5, 0.3393], ["H", 0.5, 0.8333, 0.3393], ["H", 0.6667, 0.6667, 0.3393], ["H", 0.6667, 0.1667, 0.3393], ["H", 0.8333, 0.5, 0.3393], ["H", 0.0, 0.8333, 0.3393], ["H", 1.0, 0.3333, 0.3393], ["Ga", 0.9995, 0.501, 0.0037], ["Ga", 0.1639, 0.8327, 0.9995], ["Ga", 0.001, 0.0019, 0.0011], ["Ga", 0.1693, 0.333, 0.0023], ["Ga", 0.3353, 0.6702, 0.0018], ["Ga", 0.332, 0.1653, 0.0036], ["Ga", 0.4998, 0.5025, 0.996], ["Ga", 0.6684, 0.8337, 1.0], ["Ga", 0.4955, 0.0002, 0.9984], ["Ga", 0.6673, 0.3355, 0.0018], ["Ga", 0.8347, 0.6669, 0.9988], ["Ga", 0.8337, 0.1723, 0.0008], ["N", 0.1664, 0.6677, 0.0143], ["N", 0.3314, 0.9974, 0.014], ["N", 0.1661, 0.1664, 0.0159], ["N", 0.335, 0.5022, 0.013], ["N", 0.5031, 0.8381, 0.0137], ["N", 0.4998, 0.336, 0.0127], ["N", 0.6669, 0.6658, 0.0128], ["N", 0.8352, 0.0057, 0.013], ["N", 0.6645, 0.1656, 0.0136], ["N", 0.8329, 0.5021, 0.015], ["N", 0.9983, 0.8345, 0.0135], ["N", 0.0018, 0.3334, 0.0141], ["Ga", 0.1672, 0.6676, 0.0555], ["Ga", 0.3334, 0.9988, 0.0552], ["Ga", 0.1661, 0.1661, 0.0563], ["Ga", 0.3349, 0.5008, 0.0548], ["Ga", 0.5013, 0.8349, 0.0549], ["Ga", 0.5004, 0.3351, 0.0548], ["Ga", 0.6667, 0.666, 0.0541], ["Ga", 0.8335, 0.0005, 0.0549], ["Ga", 0.6658, 0.1658, 0.055], ["Ga", 0.8329, 0.5011, 0.0557], ["Ga", 0.9996, 0.833, 0.0548], ["Ga", 0.0001, 0.3327, 0.0557], ["N", 0.0, 0.5, 0.0686], ["N", 0.1667, 0.8333, 0.0686], ["N", 0.0, 0.0, 0.0686], ["N", 0.1667, 0.3333, 0.0686], ["N", 0.3333, 0.6667, 0.0686], ["N", 0.3333, 0.1667, 0.0686], ["N", 0.5, 0.5, 0.0686], ["N", 0.6667, 0.8333, 0.0686], ["N", 0.5, 0.0, 0.0686], ["N", 0.6667, 0.3333, 0.0686], ["N", 0.8333, 0.6667, 0.0686], ["N", 0.8333, 0.1667, 0.0686], ["Ga", 0.0, 0.5, 0.1101], ["Ga", 0.1667, 0.8333, 0.1101], ["Ga", 0.0, 0.0, 0.1101], ["Ga", 0.1667, 0.3333, 0.1101], ["Ga", 0.3333, 0.6667, 0.1101], ["Ga", 0.3333, 0.1667, 0.1101], ["Ga", 0.5, 0.5, 0.1101], ["Ga", 0.6667, 0.8333, 0.1101], ["Ga", 0.5, 0.0, 0.1101], ["Ga", 0.6667, 0.3333, 0.1101], ["Ga", 0.8333, 0.6667, 0.1101], ["Ga", 0.8333, 0.1667, 0.1101], ["N", 0.1667, 0.6667, 0.1236], ["N", 0.3333, 1.0, 0.1236], ["N", 0.1667, 0.1667, 0.1236], ["N", 0.3333, 0.5, 0.1236], ["N", 0.5, 0.8333, 0.1236], ["N", 0.5, 0.3333, 0.1236], ["N", 0.6667, 0.6667, 0.1236], ["N", 0.8333, 1.0, 0.1236], ["N", 0.6667, 0.1667, 0.1236], ["N", 0.8333, 0.5, 0.1236], ["N", 0.0, 0.8333, 0.1236], ["N", 1.0, 0.3333, 0.1236], ["Ga", 0.1667, 0.6667, 0.1651], ["Ga", 0.3333, 1.0, 0.1651], ["Ga", 0.1667, 0.1667, 0.1651], ["Ga", 0.3333, 0.5, 0.1651], ["Ga", 0.5, 0.8333, 0.1651], ["Ga", 0.5, 0.3333, 0.1651], ["Ga", 0.6667, 0.6667, 0.1651], ["Ga", 0.8333, 1.0, 0.1651], ["Ga", 0.6667, 0.1667, 0.1651], ["Ga", 0.8333, 0.5, 0.1651], ["Ga", 0.0, 0.8333, 0.1651], ["Ga", 1.0, 0.3333, 0.1651], ["N", 0.0, 0.5, 0.1787], ["N", 0.1667, 0.8333, 0.1787], ["N", 0.0, 0.0, 0.1787], ["N", 0.1667, 0.3333, 0.1787], ["N", 0.3333, 0.6667, 0.1787], ["N", 0.3333, 0.1667, 0.1787], ["N", 0.5, 0.5, 0.1787], ["N", 0.6667, 0.8333, 0.1787], ["N", 0.5, 0.0, 0.1787], ["N", 0.6667, 0.3333, 0.1787], ["N", 0.8333, 0.6667, 0.1787], ["N", 0.8333, 0.1667, 0.1787], ["Ga", 0.0, 0.5, 0.2202], ["Ga", 0.1667, 0.8333, 0.2202], ["Ga", 0.0, 0.0, 0.2202], ["Ga", 0.1667, 0.3333, 0.2202], ["Ga", 0.3333, 0.6667, 0.2202], ["Ga", 0.3333, 0.1667, 0.2202], ["Ga", 0.5, 0.5, 0.2202], ["Ga", 0.6667, 0.8333, 0.2202], ["Ga", 0.5, 0.0, 0.2202], ["Ga", 0.6667, 0.3333, 0.2202], ["Ga", 0.8333, 0.6667, 0.2202], ["Ga", 0.8333, 0.1667, 0.2202], ["N", 0.1667, 0.6667, 0.2337], ["N", 0.3333, 1.0, 0.2337], ["N", 0.1667, 0.1667, 0.2337], ["N", 0.3333, 0.5, 0.2337], ["N", 0.5, 0.8333, 0.2337], ["N", 0.5, 0.3333, 0.2337], ["N", 0.6667, 0.6667, 0.2337], ["N", 0.8333, 1.0, 0.2337], ["N", 0.6667, 0.1667, 0.2337], ["N", 0.8333, 0.5, 0.2337], ["N", 0.0, 0.8333, 0.2337], ["N", 1.0, 0.3333, 0.2337], ["H", 0.3333, 1.0, 0.2553], ["H", 0.1667, 0.1667, 0.2553], ["H", 0.3333, 0.5, 0.2553], ["H", 0.5, 0.8333, 0.2553], ["H", 0.6667, 0.6667, 0.2553], ["H", 0.6667, 0.1667, 0.2553], ["H", 0.8333, 0.5, 0.2553], ["H", 0.0, 0.8333, 0.2553], ["H", 1.0, 0.3333, 0.2553], ["P", 0.3067, 0.847, 0.7428], ["O", 0.9986, 0.2716, 0.7475], ["Y", 0.4223, 0.099, 0.8481], ["Y", 0.2257, 0.0847, 0.7221], ["O", 0.0818, 0.2877, 0.7959], ["O", 0.0758, 0.4619, 0.684], ["P", 0.5584, 0.7884, 0.6642], ["P", 0.7055, 0.1356, 0.8682], ["Y", 0.4595, 0.8777, 0.8065], ["O", 0.7478, 0.9353, 0.7446], ["O", 0.3917, 0.0026, 0.8914], ["O", 0.5941, 0.9975, 0.8531], ["O", 0.6585, 0.8411, 0.6372], ["O", 0.7858, 0.5265, 0.6751], ["O", 0.8318, 0.7747, 0.6846], ["O", 0.1532, 0.8231, 0.9612], ["Y", 0.0245, 0.8016, 0.7667], ["O", 0.343, 0.5406, 0.8767], ["O", 0.4934, 0.4446, 0.7633], ["O", 0.4896, 0.0161, 0.9592], ["O", 0.003, 0.0094, 0.6322], ["O", 0.6462, 0.2937, 0.6352], ["O", 0.3509, 0.1525, 0.635], ["O", 0.8447, 0.8746, 0.9063], ["O", 0.0331, 0.4768, 0.7803], ["O", 0.0071, 0.7973, 0.8126], ["O", 0.4447, 0.9246, 0.7283], ["O", 0.6633, 0.1799, 0.7565], ["Y", 0.7167, 0.4743, 0.869], ["O", 0.4522, 0.6377, 0.7318], ["O", 0.839, 0.1659, 0.6355], ["Y", 0.5533, 0.3926, 0.6641], ["O", 0.2429, 0.7314, 0.9172], ["Y", 0.9519, 0.3879, 0.8263], ["O", 0.8778, 0.1809, 0.6936], ["Y", 0.6899, 0.6754, 0.9344], ["Y", 0.65, 0.9901, 0.9378], ["O", 0.8423, 0.6985, 0.6352], ["P", 0.8721, 0.6813, 0.6665], ["O", 0.2948, 0.1473, 0.9644], ["Y", 0.008, 0.6571, 0.9322], ["O", 0.2543, 0.6818, 0.7404], ["O", 0.8501, 0.2056, 0.8559], ["P", 0.8966, 0.8133, 0.8286], ["O", 0.2736, 0.5265, 0.9296], ["P", 0.3936, 0.3351, 0.8378], ["O", 0.5531, 0.4105, 0.8323], ["O", 0.8478, 0.6615, 0.96], ["O", 0.3197, 0.0409, 0.6858], ["P", 0.6844, 0.2072, 0.7879], ["O", 0.3463, 0.7199, 0.9642], ["O", 0.1829, 0.8552, 0.7303], ["P", 0.3482, 0.6228, 0.7533], ["P", 0.0806, 0.3763, 0.7715], ["P", 0.9397, 0.8299, 0.8927], ["O", 0.9722, 0.4747, 0.9644], ["Y", 0.1694, 0.6353, 0.6553], ["O", 0.5623, 0.4632, 0.7124], ["Y", 0.3752, 0.4158, 0.9107], ["O", 0.0322, 0.0391, 0.9616], ["O", 0.6416, 0.2352, 0.8666], ["O", 0.7063, 0.0935, 0.8991], ["O", 0.8717, 0.9243, 0.8153], ["O", 0.0293, 0.7398, 0.6716], ["P", 0.1705, 0.1662, 0.952], ["Y", 0.6771, 0.0733, 0.7192], ["Y", 0.8707, 0.021, 0.6644], ["O", 0.8924, 0.5061, 0.849], ["O", 0.7616, 0.672, 0.8319], ["Y", 0.1525, 0.978, 0.6559], ["O", 0.0589, 0.0005, 0.7571], ["O", 0.4368, 0.7044, 0.8377], ["O", 0.2302, 0.5213, 0.6237], ["O", 0.5898, 0.5162, 0.9023], ["O", 0.3719, 0.2988, 0.8695], ["Y", 0.9096, 0.0568, 0.776], ["O", 0.3272, 0.8832, 0.8376], ["O", 0.7382, 0.3627, 0.7953], ["O", 0.3207, 0.201, 0.8215], ["O", 0.5051, 0.5152, 0.9579], ["O", 0.8005, 0.6814, 0.7593], ["O", 0.4416, 0.2238, 0.7381], ["O", 0.8691, 0.668, 0.897], ["O", 0.2335, 0.4641, 0.757], ["Y", 0.6748, 0.5218, 0.7909], ["O", 0.631, 0.1853, 0.6854], ["Y", 0.2982, 0.9847, 0.9314], ["O", 0.2051, 0.18, 0.9208], ["P", 0.3232, 0.5544, 0.8453], ["O", 0.4076, 0.6878, 0.7814], ["O", 0.8534, 0.4041, 0.9198], ["Y", 0.3917, 0.82, 0.8754], ["O", 0.4327, 0.8099, 0.6584], ["O", 0.5473, 0.1146, 0.8049], ["O", 0.2322, 0.8515, 0.632], ["O", 0.3041, 0.8747, 0.7746], ["O", 0.9629, 0.8681, 0.8601], ["P", 0.454, 0.3668, 0.7346], ["Y", 0.8426, 0.3317, 0.6639], ["O", 0.3471, 0.4431, 0.8282], ["Y", 0.0993, 0.3055, 0.7046], ["O", 0.0855, 0.1, 0.6888], ["P", 0.8339, 0.3538, 0.95], ["O", 0.6548, 0.9017, 0.6869], ["O", 0.4821, 0.7734, 0.9188], ["O", 0.9736, 0.5067, 0.6333], ["O", 0.1789, 0.5264, 0.8386], ["O", 0.5293, 0.6515, 0.6764], ["O", 0.7962, 0.1721, 0.7982], ["O", 0.6915, 0.8502, 0.9618], ["O", 0.0816, 0.8801, 0.9071], ["O", 0.7023, 0.3451, 0.963], ["P", 0.3351, 0.6803, 0.933], ["O", 0.182, 0.3012, 0.9637], ["Y", 0.6788, 0.7267, 0.7221], ["Y", 0.4711, 0.0552, 0.6567], ["O", 0.5043, 0.4783, 0.6318], ["O", 0.828, 0.2115, 0.9587], ["O", 0.3039, 0.3247, 0.7227]]}, "structure_after_r2scan": {"lattice_angstrom": [[9.567, 5.524, 0.0], [-9.567, 5.524, 0.0], [0.0, 0.0, 47.186]], "sites_fractional": [["Ga", 0.9955, 0.498, 0.5952], ["Ga", 0.1755, 0.8334, 0.5944], ["Ga", 0.0023, 0.0046, 0.5939], ["Ga", 0.178, 0.3597, 0.5955], ["Ga", 0.3227, 0.6484, 0.5938], ["Ga", 0.3384, 0.1729, 0.5968], ["Ga", 0.5047, 0.4969, 0.5941], ["Ga", 0.6652, 0.8295, 0.5961], ["Ga", 0.5003, 0.9985, 0.5857], ["Ga", 0.6639, 0.3291, 0.5964], ["Ga", 0.8376, 0.6685, 0.5955], ["Ga", 0.8371, 0.1651, 0.5965], ["N", 0.1645, 0.6639, 0.5802], ["N", 0.3354, 0.0042, 0.5799], ["N", 0.1718, 0.1788, 0.5832], ["N", 0.3463, 0.5017, 0.5778], ["N", 0.4947, 0.8254, 0.5827], ["N", 0.5024, 0.3292, 0.5803], ["N", 0.6716, 0.6695, 0.5818], ["N", 0.8293, 0.996, 0.5815], ["N", 0.671, 0.1651, 0.5809], ["N", 0.8282, 0.4984, 0.5815], ["N", 0.0065, 0.8359, 0.5818], ["N", 0.0001, 0.333, 0.5815], ["Ga", 0.1656, 0.666, 0.5395], ["Ga", 0.3311, 0.0011, 0.5387], ["Ga", 0.1685, 0.17, 0.541], ["Ga", 0.3347, 0.4991, 0.5382], ["Ga", 0.4993, 0.8292, 0.5393], ["Ga", 0.5002, 0.3325, 0.5399], ["Ga", 0.6673, 0.6665, 0.5403], ["Ga", 0.8326, 0.9997, 0.5402], ["Ga", 0.6702, 0.1699, 0.5392], ["Ga", 0.8323, 0.5, 0.5403], ["Ga", 0.0004, 0.8331, 0.5402], ["Ga", 0.0005, 0.3335, 0.5402], ["N", 0.0, 0.5, 0.526], ["N", 0.1667, 0.8333, 0.526], ["N", 0.0, 0.0, 0.526], ["N", 0.1667, 0.3333, 0.526], ["N", 0.3333, 0.6667, 0.526], ["N", 0.3333, 0.1667, 0.526], ["N", 0.5, 0.5, 0.526], ["N", 0.6667, 0.8333, 0.526], ["N", 0.5, 0.0, 0.526], ["N", 0.6667, 0.3333, 0.526], ["N", 0.8333, 0.6667, 0.526], ["N", 0.8333, 0.1667, 0.526], ["Ga", 0.0, 0.5, 0.4845], ["Ga", 0.1667, 0.8333, 0.4845], ["Ga", 0.0, 0.0, 0.4845], ["Ga", 0.1667, 0.3333, 0.4845], ["Ga", 0.3333, 0.6667, 0.4845], ["Ga", 0.3333, 0.1667, 0.4845], ["Ga", 0.5, 0.5, 0.4845], ["Ga", 0.6667, 0.8333, 0.4845], ["Ga", 0.5, 0.0, 0.4845], ["Ga", 0.6667, 0.3333, 0.4845], ["Ga", 0.8333, 0.6667, 0.4845], ["Ga", 0.8333, 0.1667, 0.4845], ["N", 0.1667, 0.6667, 0.471], ["N", 0.3333, 1.0, 0.471], ["N", 0.1667, 0.1667, 0.471], ["N", 0.3333, 0.5, 0.471], ["N", 0.5, 0.8333, 0.471], ["N", 0.5, 0.3333, 0.471], ["N", 0.6667, 0.6667, 0.471], ["N", 0.8333, 1.0, 0.471], ["N", 0.6667, 0.1667, 0.471], ["N", 0.8333, 0.5, 0.471], ["N", 0.0, 0.8333, 0.471], ["N", 1.0, 0.3333, 0.471], ["Ga", 0.1667, 0.6667, 0.4295], ["Ga", 0.3333, 1.0, 0.4295], ["Ga", 0.1667, 0.1667, 0.4295], ["Ga", 0.3333, 0.5, 0.4295], ["Ga", 0.5, 0.8333, 0.4295], ["Ga", 0.5, 0.3333, 0.4295], ["Ga", 0.6667, 0.6667, 0.4295], ["Ga", 0.8333, 1.0, 0.4295], ["Ga", 0.6667, 0.1667, 0.4295], ["Ga", 0.8333, 0.5, 0.4295], ["Ga", 0.0, 0.8333, 0.4295], ["Ga", 1.0, 0.3333, 0.4295], ["N", 0.0, 0.5, 0.4159], ["N", 0.1667, 0.8333, 0.4159], ["N", 0.0, 0.0, 0.4159], ["N", 0.1667, 0.3333, 0.4159], ["N", 0.3333, 0.6667, 0.4159], ["N", 0.3333, 0.1667, 0.4159], ["N", 0.5, 0.5, 0.4159], ["N", 0.6667, 0.8333, 0.4159], ["N", 0.5, 0.0, 0.4159], ["N", 0.6667, 0.3333, 0.4159], ["N", 0.8333, 0.6667, 0.4159], ["N", 0.8333, 0.1667, 0.4159], ["Ga", 0.0, 0.5, 0.3745], ["Ga", 0.1667, 0.8333, 0.3745], ["Ga", 0.0, 0.0, 0.3745], ["Ga", 0.1667, 0.3333, 0.3745], ["Ga", 0.3333, 0.6667, 0.3745], ["Ga", 0.3333, 0.1667, 0.3745], ["Ga", 0.5, 0.5, 0.3745], ["Ga", 0.6667, 0.8333, 0.3745], ["Ga", 0.5, 0.0, 0.3745], ["Ga", 0.6667, 0.3333, 0.3745], ["Ga", 0.8333, 0.6667, 0.3745], ["Ga", 0.8333, 0.1667, 0.3745], ["N", 0.1667, 0.6667, 0.3609], ["N", 0.3333, 1.0, 0.3609], ["N", 0.1667, 0.1667, 0.3609], ["N", 0.3333, 0.5, 0.3609], ["N", 0.5, 0.8333, 0.3609], ["N", 0.5, 0.3333, 0.3609], ["N", 0.6667, 0.6667, 0.3609], ["N", 0.8333, 1.0, 0.3609], ["N", 0.6667, 0.1667, 0.3609], ["N", 0.8333, 0.5, 0.3609], ["N", 0.0, 0.8333, 0.3609], ["N", 1.0, 0.3333, 0.3609], ["H", 0.3333, 1.0, 0.3393], ["H", 0.1667, 0.1667, 0.3393], ["H", 0.3333, 0.5, 0.3393], ["H", 0.5, 0.8333, 0.3393], ["H", 0.6667, 0.6667, 0.3393], ["H", 0.6667, 0.1667, 0.3393], ["H", 0.8333, 0.5, 0.3393], ["H", 0.0, 0.8333, 0.3393], ["H", 1.0, 0.3333, 0.3393], ["Ga", 0.9982, 0.5001, 0.0035], ["Ga", 0.1619, 0.8317, 0.9992], ["Ga", 0.9997, 0.0012, 0.0009], ["Ga", 0.1683, 0.3327, 0.0018], ["Ga", 0.334, 0.6703, 0.0014], ["Ga", 0.3311, 0.1651, 0.0034], ["Ga", 0.4984, 0.5015, 0.996], ["Ga", 0.6664, 0.8324, 0.9995], ["Ga", 0.4941, 0.9996, 0.9979], ["Ga", 0.6663, 0.3348, 0.0015], ["Ga", 0.8327, 0.6662, 0.9985], ["Ga", 0.8324, 0.1711, 0.0005], ["N", 0.1651, 0.667, 0.0141], ["N", 0.3302, 0.9969, 0.0137], ["N", 0.1652, 0.1663, 0.0158], ["N", 0.3334, 0.502, 0.0129], ["N", 0.5018, 0.8376, 0.0135], ["N", 0.4991, 0.3352, 0.0127], ["N", 0.6655, 0.6653, 0.0128], ["N", 0.8338, 0.0047, 0.0127], ["N", 0.6636, 0.165, 0.0134], ["N", 0.8319, 0.5015, 0.0148], ["N", 0.9967, 0.8339, 0.0134], ["N", 0.0006, 0.3324, 0.0139], ["Ga", 0.167, 0.6675, 0.0553], ["Ga", 0.3332, 0.9987, 0.055], ["Ga", 0.166, 0.1662, 0.0562], ["Ga", 0.3346, 0.5008, 0.0546], ["Ga", 0.5011, 0.8349, 0.0547], ["Ga", 0.5004, 0.335, 0.0547], ["Ga", 0.6666, 0.6661, 0.0541], ["Ga", 0.8332, 0.0004, 0.0547], ["Ga", 0.6655, 0.1656, 0.0548], ["Ga", 0.8327, 0.5011, 0.0556], ["Ga", 0.9992, 0.8329, 0.0547], ["Ga", 0.0, 0.3326, 0.0555], ["N", 0.0, 0.5, 0.0686], ["N", 0.1667, 0.8333, 0.0686], ["N", 0.0, 0.0, 0.0686], ["N", 0.1667, 0.3333, 0.0686], ["N", 0.3333, 0.6667, 0.0686], ["N", 0.3333, 0.1667, 0.0686], ["N", 0.5, 0.5, 0.0686], ["N", 0.6667, 0.8333, 0.0686], ["N", 0.5, 0.0, 0.0686], ["N", 0.6667, 0.3333, 0.0686], ["N", 0.8333, 0.6667, 0.0686], ["N", 0.8333, 0.1667, 0.0686], ["Ga", 0.0, 0.5, 0.1101], ["Ga", 0.1667, 0.8333, 0.1101], ["Ga", 0.0, 0.0, 0.1101], ["Ga", 0.1667, 0.3333, 0.1101], ["Ga", 0.3333, 0.6667, 0.1101], ["Ga", 0.3333, 0.1667, 0.1101], ["Ga", 0.5, 0.5, 0.1101], ["Ga", 0.6667, 0.8333, 0.1101], ["Ga", 0.5, 0.0, 0.1101], ["Ga", 0.6667, 0.3333, 0.1101], ["Ga", 0.8333, 0.6667, 0.1101], ["Ga", 0.8333, 0.1667, 0.1101], ["N", 0.1667, 0.6667, 0.1236], ["N", 0.3333, 1.0, 0.1236], ["N", 0.1667, 0.1667, 0.1236], ["N", 0.3333, 0.5, 0.1236], ["N", 0.5, 0.8333, 0.1236], ["N", 0.5, 0.3333, 0.1236], ["N", 0.6667, 0.6667, 0.1236], ["N", 0.8333, 1.0, 0.1236], ["N", 0.6667, 0.1667, 0.1236], ["N", 0.8333, 0.5, 0.1236], ["N", 0.0, 0.8333, 0.1236], ["N", 1.0, 0.3333, 0.1236], ["Ga", 0.1667, 0.6667, 0.1651], ["Ga", 0.3333, 1.0, 0.1651], ["Ga", 0.1667, 0.1667, 0.1651], ["Ga", 0.3333, 0.5, 0.1651], ["Ga", 0.5, 0.8333, 0.1651], ["Ga", 0.5, 0.3333, 0.1651], ["Ga", 0.6667, 0.6667, 0.1651], ["Ga", 0.8333, 1.0, 0.1651], ["Ga", 0.6667, 0.1667, 0.1651], ["Ga", 0.8333, 0.5, 0.1651], ["Ga", 0.0, 0.8333, 0.1651], ["Ga", 1.0, 0.3333, 0.1651], ["N", 0.0, 0.5, 0.1787], ["N", 0.1667, 0.8333, 0.1787], ["N", 0.0, 0.0, 0.1787], ["N", 0.1667, 0.3333, 0.1787], ["N", 0.3333, 0.6667, 0.1787], ["N", 0.3333, 0.1667, 0.1787], ["N", 0.5, 0.5, 0.1787], ["N", 0.6667, 0.8333, 0.1787], ["N", 0.5, 0.0, 0.1787], ["N", 0.6667, 0.3333, 0.1787], ["N", 0.8333, 0.6667, 0.1787], ["N", 0.8333, 0.1667, 0.1787], ["Ga", 0.0, 0.5, 0.2202], ["Ga", 0.1667, 0.8333, 0.2202], ["Ga", 0.0, 0.0, 0.2202], ["Ga", 0.1667, 0.3333, 0.2202], ["Ga", 0.3333, 0.6667, 0.2202], ["Ga", 0.3333, 0.1667, 0.2202], ["Ga", 0.5, 0.5, 0.2202], ["Ga", 0.6667, 0.8333, 0.2202], ["Ga", 0.5, 0.0, 0.2202], ["Ga", 0.6667, 0.3333, 0.2202], ["Ga", 0.8333, 0.6667, 0.2202], ["Ga", 0.8333, 0.1667, 0.2202], ["N", 0.1667, 0.6667, 0.2337], ["N", 0.3333, 1.0, 0.2337], ["N", 0.1667, 0.1667, 0.2337], ["N", 0.3333, 0.5, 0.2337], ["N", 0.5, 0.8333, 0.2337], ["N", 0.5, 0.3333, 0.2337], ["N", 0.6667, 0.6667, 0.2337], ["N", 0.8333, 1.0, 0.2337], ["N", 0.6667, 0.1667, 0.2337], ["N", 0.8333, 0.5, 0.2337], ["N", 0.0, 0.8333, 0.2337], ["N", 1.0, 0.3333, 0.2337], ["H", 0.3333, 1.0, 0.2553], ["H", 0.1667, 0.1667, 0.2553], ["H", 0.3333, 0.5, 0.2553], ["H", 0.5, 0.8333, 0.2553], ["H", 0.6667, 0.6667, 0.2553], ["H", 0.6667, 0.1667, 0.2553], ["H", 0.8333, 0.5, 0.2553], ["H", 0.0, 0.8333, 0.2553], ["H", 1.0, 0.3333, 0.2553], ["P", 0.2898, 0.8289, 0.7431], ["O", 0.998, 0.2609, 0.7472], ["Y", 0.4027, 0.0948, 0.8472], ["Y", 0.2156, 0.0724, 0.7224], ["O", 0.064, 0.2754, 0.7967], ["O", 0.066, 0.4486, 0.683], ["P", 0.5514, 0.7807, 0.6635], ["P", 0.6832, 0.1325, 0.8677], ["Y", 0.4378, 0.8684, 0.8065], ["O", 0.74, 0.9261, 0.7434], ["O", 0.3712, 0.9998, 0.8905], ["O", 0.5708, 0.995, 0.8526], ["O", 0.6534, 0.8334, 0.6367], ["O", 0.7753, 0.5162, 0.6736], ["O", 0.8226, 0.7641, 0.684], ["O", 0.1459, 0.8204, 0.9611], ["Y", 0.0141, 0.7884, 0.7665], ["O", 0.3044, 0.5222, 0.8757], ["O", 0.4886, 0.4334, 0.7625], ["O", 0.4868, 0.0138, 0.9587], ["O", 0.9987, 0.0072, 0.632], ["O", 0.6403, 0.2861, 0.6343], ["O", 0.3433, 0.1458, 0.6353], ["O", 0.8312, 0.8674, 0.9053], ["O", 0.018, 0.4629, 0.7783], ["O", 0.9839, 0.7765, 0.812], ["O", 0.4327, 0.9137, 0.7309], ["O", 0.6568, 0.1808, 0.7543], ["Y", 0.6984, 0.4736, 0.8673], ["O", 0.4429, 0.6224, 0.7316], ["O", 0.8357, 0.1601, 0.6351], ["Y", 0.5418, 0.379, 0.6632], ["O", 0.2339, 0.7289, 0.9173], ["Y", 0.9285, 0.3777, 0.8246], ["O", 0.8687, 0.1707, 0.6935], ["Y", 0.678, 0.6677, 0.934], ["Y", 0.6458, 0.9871, 0.9371], ["O", 0.842, 0.6956, 0.6346], ["P", 0.864, 0.6717, 0.666], ["O", 0.2926, 0.1469, 0.9643], ["Y", 0.9988, 0.6538, 0.9322], ["O", 0.2452, 0.6662, 0.7399], ["O", 0.826, 0.1995, 0.8547], ["P", 0.8804, 0.8015, 0.8286], ["O", 0.268, 0.5264, 0.9298], ["P", 0.3755, 0.3307, 0.8361], ["O", 0.5344, 0.4042, 0.8302], ["O", 0.8395, 0.6578, 0.9597], ["O", 0.308, 0.0262, 0.6859], ["P", 0.6687, 0.1936, 0.786], ["O", 0.3435, 0.721, 0.964], ["O", 0.1689, 0.8368, 0.7291], ["P", 0.3426, 0.6125, 0.7536], ["P", 0.0717, 0.3651, 0.7718], ["P", 0.9265, 0.8212, 0.8926], ["O", 0.9692, 0.4731, 0.9642], ["Y", 0.161, 0.6255, 0.6555], ["O", 0.5518, 0.4499, 0.7112], ["Y", 0.3582, 0.4101, 0.9089], ["O", 0.0297, 0.0362, 0.9615], ["O", 0.6203, 0.2326, 0.8658], ["O", 0.6856, 0.092, 0.8985], ["O", 0.8608, 0.9149, 0.8152], ["O", 0.0203, 0.7278, 0.6715], ["P", 0.1674, 0.1639, 0.952], ["Y", 0.6668, 0.0623, 0.7188], ["Y", 0.863, 0.013, 0.6643], ["O", 0.8708, 0.4997, 0.8465], ["O", 0.742, 0.6641, 0.8324], ["Y", 0.1418, 0.9673, 0.6559], ["O", 0.0482, 0.9869, 0.7569], ["O", 0.4134, 0.6966, 0.8384], ["O", 0.2276, 0.5186, 0.6235], ["O", 0.5718, 0.518, 0.9005], ["O", 0.3562, 0.2956, 0.8678], ["Y", 0.8989, 0.0448, 0.7755], ["O", 0.3059, 0.8784, 0.8372], ["O", 0.7259, 0.3484, 0.7952], ["O", 0.3017, 0.1961, 0.8199], ["O", 0.4994, 0.5095, 0.958], ["O", 0.7896, 0.67, 0.7583], ["O", 0.4316, 0.2118, 0.737], ["O", 0.8549, 0.6591, 0.8972], ["O", 0.2307, 0.4555, 0.76], ["Y", 0.6678, 0.5124, 0.7903], ["O", 0.6215, 0.1708, 0.6842], ["Y", 0.2911, 0.9829, 0.9315], ["O", 0.1993, 0.1736, 0.9206], ["P", 0.2971, 0.5451, 0.8443], ["O", 0.4084, 0.6892, 0.7805], ["O", 0.851, 0.3988, 0.9197], ["Y", 0.3712, 0.8163, 0.8751], ["O", 0.427, 0.8035, 0.6568], ["O", 0.5272, 0.1021, 0.8016], ["O", 0.2259, 0.8456, 0.6319], ["O", 0.2739, 0.8492, 0.7748], ["O", 0.9504, 0.8555, 0.8598], ["P", 0.4454, 0.3553, 0.7338], ["Y", 0.8343, 0.3217, 0.6637], ["O", 0.3299, 0.4398, 0.827], ["Y", 0.0902, 0.2936, 0.7039], ["O", 0.0775, 0.0889, 0.6885], ["P", 0.832, 0.3509, 0.9499], ["O", 0.6458, 0.893, 0.6862], ["O", 0.473, 0.772, 0.9176], ["O", 0.9678, 0.4983, 0.6329], ["O", 0.1574, 0.5198, 0.8348], ["O", 0.5186, 0.6427, 0.6755], ["O", 0.7741, 0.1501, 0.7962], ["O", 0.6842, 0.8449, 0.9612], ["O", 0.0682, 0.8719, 0.907], ["O", 0.6998, 0.3421, 0.9627], ["P", 0.3288, 0.6801, 0.9328], ["O", 0.1767, 0.2986, 0.9631], ["Y", 0.6714, 0.717, 0.7221], ["Y", 0.4575, 0.0409, 0.6566], ["O", 0.4979, 0.4705, 0.6313], ["O", 0.8255, 0.2084, 0.9584], ["O", 0.295, 0.315, 0.7225]]}, "definitions": "The barrier for holes is the channel's valence edge less the insulator's, and that for electrons is the insulator's conduction edge less the channel's. By our own rule, the glass's valence edge passes over one filled level for every 20 anions, which in oxides usually puts it 0.2 to 0.7 eV under the highest, and with nitrogen can put it further. Its conduction edge passes over up to as many empty levels that are spread over fewer than ten atoms.", "run_times": ["r²SCAN and HSE06 on the channel's crystal (4 atoms): 11 s on 16 vCPUs (Intel Xeon).", "melt, quench and vibrations of the glass with PET-MAD, 6 runs (104 atoms): 1,890 to 2,633 s each on 4 vCPUs (AMD EPYC).", "r²SCAN relaxation of the glass in the DFT code, 6 runs (104 atoms): 141 to 347 s each on 16 vCPUs (AMD EPYC, Intel Xeon).", "levels of the glass in the DFT code, once with HSE06 and twice with dielectric-dependent PBE0, 6 runs (104 atoms): 183 to 404 s each on 16 vCPUs (AMD EPYC, Intel Xeon).", "melt and quench of the insulator on the channel with PET-MAD, 10 runs (287 atoms): 1,027 to 2,068 s each on 16 vCPUs (AMD EPYC).", "r²SCAN relaxation of the stack in the DFT code, 10 runs (377 atoms): 398 to 692 s each on 16 vCPUs (AMD EPYC, Intel Xeon)."]}